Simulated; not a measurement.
{"material": "amorphous Si₇₆Al₂₄ oxynitride with 43% N", "family": "silicate glasses and oxynitrides", "design": {"base": "Si", "second": "Al", "second_percent": 24, "third": null, "third_percent": 0, "fourth": null, "fourth_percent": 0, "nitrogen": 43}, "nominal_atomic_percent": {"Al": 9.42, "N": 26.12, "O": 34.62, "Si": 29.84}, "method": "One cell of this glass, which learned potentials quenched from the melt and DFT then relaxed. One cell's values scatter about the glass's. Springs kept the hot anions from pairing. So fast a quench leaves more disorder than a real glass has, and the composition may really crystallise or unmix. VASP then calculated the cells in r²SCAN+rVV10 at one k-point, without spin. A cell counts as relaxed if no force is over 0.15 eV/Å. A learned potential proposes how the ions follow a strain or a field, and directions in which it slides are pinned. That can leave one cell's modulus a fifth too high. The moduli are Voigt's averages, an upper bound. Neighbours are counted within 1.32 times the cation's usual distance to its three nearest anions, and their means are over the cations. The mean bond length averages each kind of bond's median. The formation energy is from the elements' crystals and molecules, whose runs had their own cutoff and k-meshes, with no correction. The electrons' responses are plain r²SCAN's. The spectrum is of independent electrons on a finer mesh, with the empty bands raised by HSE06's shift. Tauc's line is fitted where α is 30,000 to 200,000 per cm, and no gap is given where it ends well below the cells' lowest transitions. The index is at 633 nm, from ε∞ in a finite field, with that spectrum's dispersion.", "check_against_measurements": {"summary": "Against measurements on dense films and bulk glasses of oxides and oxynitrides, this method's mean error, and its root-mean-square error in a change, were: density 1% low and 5% (45 cases); Young's modulus 18% low and 21% (29 cases); index 1% high and 3% (34 cases); dielectric constant κ 3% low and 37% (76 cases); Tauc gap 13% low and 23% (31 cases, and 1 with no value). Over amorphous materials of all sorts, they were 1% high and 2% for 50 bond lengths, and 1% high and 13% for 53 coordination numbers. No formation energy or thermal conductivity was compared.", "properties": {"density": {"bar": "met", "least_change_taken_as_resolved": "12%"}, "Young's modulus": {"bar": "missed, with an error in a change of 21% (23% among films), against a bar of 11% and 64% for predicting no change", "least_change_taken_as_resolved": "26%"}, "refractive index": {"bar": "missed, with an error in a change of 4.1% among films, against a bar of 3.5% and 19% for predicting no change", "least_change_taken_as_resolved": "7%"}, "dielectric constant κ": {"bar": "missed, with an error in a change of 37% (45% among films), against a bar of 15% and 90% for predicting no change", "least_change_taken_as_resolved": "45%"}, "Tauc gap": {"bar": "missed, with an error in a change of 23%, against a bar of 9% and 39% for predicting no change", "least_change_taken_as_resolved": "26%"}, "mean bond length": {"bar": "missed, with an error in a change of 2.7% among films, against a bar of 2% and 22% for predicting no change", "least_change_taken_as_resolved": "4%"}, "mean coordination number": {"bar": "missed, with an error in a change of 13% (15% among films), against a bar of 10% and 69% for predicting no change", "least_change_taken_as_resolved": "17%"}}}, "atoms_in_the_cell": {"Al": 10, "N": 26, "O": 34, "Si": 29}, "density_g_per_cm3": 2.907, "youngs_modulus_gpa": 176.748, "mean_coordination": 4.103, "mean_bond_length_angstrom": 1.735, "formation_energy_ev_per_atom": -2.118, "static_dielectric_constant": 7.134, "refractive_index": 1.781, "tauc_gap_ev": 5.586, "bulk_modulus_gpa": 115.109, "shear_modulus_gpa": 71.035, "electronic_dielectric_constant": 3.111, "hse06_gap_between_levels_at_gamma_ev": 4.849, "failures": [], "structure_from_the_learned_potential": {"cubic_cell_side_angstrom": 10.449, "positions_angstrom": {"Al": [[7.821, 8.107, 10.376], [6.093, 8.349, 5.654], [1.107, 6.702, 6.759], [6.376, 0.748, 10.099], [1.583, 5.293, 2.74], [1.932, 9.425, 0.087], [6.534, 4.695, 3.637], [2.678, 0.183, 2.392], [8.39, 4.405, 7.25], [1.281, 8.117, 3.02]], "N": [[3.658, 10.085, 0.654], [5.271, 5.068, 8.506], [6.76, 1.166, 1.575], [10.07, 8.22, 3.974], [8.729, 10.39, 3.155], [5.163, 4.718, 0.521], [3.847, 2.7, 10.213], [0.909, 2.773, 9.795], [10.069, 3.733, 1.134], [4.795, 0.456, 8.886], [4.415, 7.414, 10.016], [4.867, 1.916, 6.477], [0.832, 10.148, 5.721], [4.063, 1.335, 2.93], [6.642, 1.345, 4.442], [9.022, 3.474, 8.719], [2.049, 1.811, 7.085], [2.893, 4.059, 2.269], [2.212, 7.796, 5.837], [0.219, 4.503, 3.627], [1.603, 7.802, 9.844], [9.994, 7.691, 6.742], [8.608, 10.016, 5.968], [6.55, 2.53, 9.532], [7.071, 8.791, 4.112], [6.137, 9.813, 6.788]], "O": [[9.522, 1.14, 0.819], [9.533, 8.02, 0.16], [2.824, 6.336, 8.011], [8.974, 4.562, 5.675], [6.407, 9.349, 10.422], [4.113, 5.812, 5.822], [2.643, 5.343, 10.416], [5.124, 8.38, 2.012], [2.525, 6.668, 3.556], [8.061, 8.56, 8.376], [1.016, 5.05, 6.217], [7.814, 0.609, 8.667], [4.63, 8.062, 4.771], [7.766, 7.925, 1.972], [1.39, 9.343, 1.722], [0.025, 5.626, 9.76], [3.526, 10.085, 6.43], [7.503, 2.598, 6.928], [1.56, 1.494, 1.781], [2.011, 0.491, 9.468], [5.398, 3.318, 3.064], [10.318, 1.091, 7.814], [6.318, 4.022, 5.269], [2.488, 9.491, 3.834], [3.308, 3.908, 7.356], [5.945, 6.301, 3.379], [0.076, 2.507, 5.454], [8.017, 4.85, 2.772], [3.093, 3.126, 4.805], [8.841, 2.465, 3.008], [6.979, 6.637, 10.232], [8.409, 5.894, 8.081], [7.177, 7.21, 6.322], [0.8, 6.661, 1.756]], "Si": [[1.2, 1.684, 8.57], [3.42, 7.014, 4.944], [10.027, 8.97, 5.589], [8.442, 1.205, 2.067], [4.801, 0.322, 7.192], [5.301, 3.594, 9.632], [8.666, 8.693, 3.163], [5.544, 6.059, 9.956], [3.63, 0.994, 9.94], [3.532, 4.178, 0.722], [0.026, 4.177, 5.262], [4.875, 8.832, 0.478], [2.376, 9.441, 5.501], [2.88, 6.757, 9.618], [6.301, 2.491, 5.735], [0.298, 6.987, 0.184], [3.694, 2.97, 3.29], [8.443, 7.259, 7.306], [0.597, 1.264, 6.315], [6.304, 7.766, 2.907], [7.666, 10.437, 4.527], [7.686, 9.901, 7.448], [9.35, 3.987, 2.664], [3.328, 2.663, 6.363], [0.4, 2.178, 0.918], [5.761, 1.617, 2.889], [10.133, 4.034, 9.888], [4.006, 5.322, 7.367], [7.855, 2.303, 8.543]]}}, "structure_relaxed_by_dft": {"cubic_cell_side_angstrom": 10.441, "positions_angstrom": {"Al": [[7.818, 8.11, 10.367], [6.092, 8.339, 5.649], [1.127, 6.689, 6.778], [6.376, 0.752, 10.095], [1.582, 5.291, 2.733], [1.911, 9.428, 0.089], [6.518, 4.691, 3.637], [2.67, 0.176, 2.397], [8.376, 4.395, 7.239], [1.27, 8.107, 3.027]], "N": [[3.65, 10.078, 0.655], [5.269, 5.075, 8.499], [6.755, 1.168, 1.568], [10.061, 8.205, 3.975], [8.715, 10.372, 3.14], [5.165, 4.721, 0.522], [3.849, 2.699, 10.205], [0.91, 2.782, 9.784], [10.071, 3.745, 1.132], [4.793, 0.447, 8.891], [4.412, 7.415, 9.993], [4.866, 1.907, 6.476], [0.833, 10.141, 5.716], [4.059, 1.327, 2.922], [6.642, 1.347, 4.434], [9.03, 3.469, 8.702], [2.042, 1.813, 7.074], [2.89, 4.056, 2.267], [2.204, 7.791, 5.829], [0.222, 4.504, 3.627], [1.598, 7.805, 9.826], [10.002, 7.68, 6.758], [8.605, 10.0, 5.963], [6.555, 2.532, 9.519], [7.059, 8.784, 4.103], [6.135, 9.805, 6.784]], "O": [[9.509, 1.147, 0.802], [9.528, 8.031, 0.173], [2.806, 6.326, 7.994], [8.959, 4.57, 5.664], [6.408, 9.344, 10.415], [4.098, 5.806, 5.812], [2.644, 5.347, 10.407], [5.116, 8.368, 2.004], [2.523, 6.668, 3.547], [8.055, 8.544, 8.379], [1.018, 5.041, 6.231], [7.808, 0.603, 8.662], [4.624, 8.065, 4.774], [7.757, 7.906, 1.969], [1.387, 9.327, 1.729], [0.03, 5.635, 9.738], [3.517, 10.078, 6.442], [7.505, 2.598, 6.919], [1.553, 1.484, 1.779], [2.006, 0.498, 9.463], [5.393, 3.316, 3.057], [10.304, 1.086, 7.81], [6.299, 4.02, 5.267], [2.495, 9.484, 3.837], [3.315, 3.901, 7.353], [5.925, 6.294, 3.381], [0.067, 2.51, 5.451], [8.0, 4.836, 2.771], [3.091, 3.118, 4.799], [8.856, 2.459, 3.0], [6.978, 6.64, 10.228], [8.387, 5.878, 8.085], [7.184, 7.212, 6.316], [0.8, 6.653, 1.75]], "Si": [[1.198, 1.692, 8.559], [3.414, 7.015, 4.938], [10.025, 8.951, 5.594], [8.437, 1.201, 2.062], [4.801, 0.317, 7.198], [5.307, 3.596, 9.628], [8.663, 8.676, 3.157], [5.545, 6.062, 9.949], [3.625, 0.993, 9.938], [3.536, 4.182, 0.722], [0.024, 4.182, 5.261], [4.869, 8.828, 0.467], [2.376, 9.434, 5.504], [2.873, 6.759, 9.603], [6.296, 2.485, 5.731], [0.301, 6.991, 0.181], [3.687, 2.96, 3.28], [8.448, 7.241, 7.309], [0.589, 1.26, 6.306], [6.293, 7.76, 2.908], [7.663, 10.427, 4.525], [7.686, 9.884, 7.444], [9.347, 3.99, 2.662], [3.329, 2.657, 6.358], [0.399, 2.184, 0.915], [5.756, 1.612, 2.884], [10.126, 4.042, 9.878], [4.01, 5.316, 7.361], [7.864, 2.299, 8.538]]}}, "run_times": ["melt and quench on the learned potential PET-MAD-S 1.6 (with VASP's single points, to correct its pressure), 6 runs (97 to 102 atoms): 5,869 to 8,465 s each on 4 vCPUs (AMD EPYC).", "r²SCAN+rVV10 relaxation in VASP, 6 runs (97 to 102 atoms): 220 to 381 s each on 16 vCPUs (AMD EPYC, Intel Xeon).", "r²SCAN response to a field in VASP, 4 runs (97 to 102 atoms): 423 to 864 s each on 16 vCPUs (AMD EPYC, Intel Xeon).", "r²SCAN+rVV10 force constants in VASP, 4 runs (97 to 102 atoms): 305 to 631 s each on 16 vCPUs (AMD EPYC).", "r²SCAN+rVV10 elastic constants in VASP, 6 runs (97 to 102 atoms): 523 to 1,000 s each on 16 vCPUs (AMD EPYC, Intel Xeon).", "HSE06 levels in VASP, 4 runs (97 to 102 atoms): 66 to 94 s each on 16 vCPUs (AMD EPYC, Intel Xeon).", "r²SCAN optical spectrum in VASP, 4 runs (97 to 102 atoms): 380 to 1,043 s each on 16 vCPUs (AMD EPYC)."]}